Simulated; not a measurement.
{"formula": "Mo2CrGa", "space_group": "Ama2", "property": "magnetic ordering temperature, exchange couplings and magnons", "method": {"name": "r²SCAN linear response, with a classical Monte Carlo", "program": "The DFT code and UppASD 6.0.2"}, "notes": ["The spins are turned slightly, with all the electrons free to relax, and the energy is mapped on E = −Σ J e·e over pairs of unit vectors, so a positive J favours parallel spins.", "The Curie–Weiss temperature is much rougher than an ordering temperature, and can have the wrong sign where couplings compete.", "A coupling's neighbours are the number of such pairs that an atom of its first site has, on average.", "An element's sites are numbered as they come in the structure.", "The remaining notes are on the crystal's structure and ground state.", "r²SCAN puts the magnetic metals Cr, Fe and Co too low in energy beside many of their compounds, so one that has been made can seem unstable, most of all where that element is among its competing phases.", "r²SCAN can give a metal moments that are too large, or that the real one lacks, and can choose the wrong order."], "caution": "Some of these results are doubtful; see the notes after them.", "values": {"neel_temperature_K": 412, "mean_field_temperature_K": 540, "curie_weiss_temperature_K": 128, "model_keeps_the_order": true, "magnon_bandwidth_meV": 211, "fastest_magnon_speed_km_per_s": 55, "slowest_magnon_speed_km_per_s": 25, "mean_spins_by_hirshfeld_partitioning_μB": {"Cr": 1.79}, "chief_couplings": [{"pair": "Cr–Cr", "distance_Å": 3.0, "neighbours": 2, "spins": "opposed", "J_meV": -30.9}, {"pair": "Cr–Cr", "distance_Å": 4.54, "neighbours": 4, "spins": "opposed", "J_meV": 2.8}, {"pair": "Cr–Cr", "distance_Å": 4.83, "neighbours": 2, "spins": "parallel", "J_meV": 24.6}, {"pair": "Cr–Cr", "distance_Å": 4.83, "neighbours": 2, "spins": "parallel", "J_meV": 0.9}, {"pair": "Cr–Cr", "distance_Å": 5.65, "neighbours": 2, "spins": "opposed", "J_meV": -6.0}, {"pair": "Cr–Cr", "distance_Å": 6.89, "neighbours": 8, "spins": "parallel", "J_meV": 1.0}, {"pair": "Cr–Cr", "distance_Å": 8.43, "neighbours": 4, "spins": "parallel", "J_meV": 1.9}, {"pair": "Cr–Cr", "distance_Å": 9.67, "neighbours": 2, "spins": "parallel", "J_meV": 6.9}, {"pair": "Cr–Cr", "distance_Å": 9.67, "neighbours": 2, "spins": "parallel", "J_meV": -0.3}]}, "structure": {"cell": {"a": 4.904, "b": 6.813, "c": 6.858}, "sites": [["Mo", "4a", 0, 0, 0], ["Mo", "4b", 0.25, 0.1242, 0.3696], ["Cr", "4b", 0.25, 0.3735, 0.118], ["Ga", "4b", 0.25, 0.2422, 0.7465]], "relaxed_in": "r²SCAN", "starting_structure": "a calculated one from the Open Quantum Materials Database"}, "ground_state": {"method": "r²SCAN", "program": "dft", "energy_above_hull_meV_per_atom": 99, "magnetic_order": "antiferromagnetic"}, "notes_on_the_results": {"notes": ["In this calculation it is a metal. The moment on Mo2 (0.32 μB) counts as induced, and not as a spin. Induced moments are by Hirshfeld's partitioning. The spins of Cr are given the atoms' own moments, by Hirshfeld's partitioning, since the DFT code's figure for the moment that turns with each is much smaller, or of the other sign. The magnons depend on that choice, and are rough.", "All of one atom's couplings add up to: Cr +140 meV. In such a sum each counts as positive where it favours this order. The model fades them out between 12 and 24 Å, and each sum is of the faded ones, though the chief couplings are given whole. In the model, parallel spins lie 53 meV per spin above this order, with the structure held.", "In the model this order is stable against every small turn, so no spiral, canting or other order lies lower.", "The magnons are from linear spin-wave theory without anisotropy. The higher magnons would be broadened by the electrons' spin flips.", "The response is on a k-mesh of 864 points, with a smearing of 0.1 eV.", "A metal's distant couplings converge slowly. In our test on 142 metals of up to 16 atoms, by the force theorem, a k-mesh 1.5 times as fine, with the couplings faded out by 36 Å, changed the mean-field temperature by a median 1%. It changed those stiffnesses and magnon speeds that we would give as values by a median 3%, and one in ten by over 14%, and it reversed the order's stability against small turns in 9 of the metals."]}, "run_times": {"this_property": ["r²SCAN single point (8 atoms, 128 k-points, spin-polarised, light settings): 28 s on 4 vCPUs (AMD EPYC).", "r²SCAN single point with exchange couplings (8 atoms, 864 k-points, spin-polarised): 15 min on 16 vCPUs (Intel Xeon).", "UppASD, classical Heisenberg Monte Carlo temperature scan with the model's ground state and spin waves (2 spins and 988 couplings per cell, supercells of some thousands of spins): 6.8 min on 2 vCPUs (AMD EPYC).", "Together these used 4.2 vCPU-hours."]}}